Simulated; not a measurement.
{"formula": "Mg4In2Ga", "space_group": "Immm", "property": "plasma frequency and Fermi velocity", "method": {"name": "r²SCAN", "program": "The DFT code and BoltzTraP2 26.3.1", "known_error": "In our tests on 28 metals, its plasma frequencies missed the measured ones by 13% in the median and were mostly too high, most of all in the magnets Fe and FeSn, at 1.7 and 2.6 times the measured."}, "notes": ["BoltzTraP2 interpolated the bands from 591 irreducible k-points. The sums over the Fermi surface are at 300 K, without spin–orbit coupling. The plasma frequency is Drude's, unscreened. All electrons are taken to have one mean free path λ, which isn't calculated. Correlations that make electrons heavier are left out."], "structure": {"cell": {"a": 3.571, "b": 5.028, "c": 17.472}, "sites": [["Mg", "4i", 0, 0, 0.1252], ["Mg", "4i", 0, 0, 0.4149], ["In", "4j", 0.5, 0, 0.2714], ["Ga", "2b", 0, 0.5, 0.5]], "relaxed_in": "r²SCAN", "starting_structure": "a calculated one from the Alexandria database"}, "values": {"plasma_frequency_eV": 5.93, "rms_fermi_velocity_1e5_m_per_s": 10.8, "resistivity_times_mean_free_path_1e-16_ohm_m2": 16.3, "lowest_plasma_frequency_eV": 3.23, "highest_plasma_frequency_eV": 7.56, "resistivity_times_mean_free_path_along_best_axis_1e-16_ohm_m2": 11.0, "resistivity_times_mean_free_path_along_worst_axis_1e-16_ohm_m2": 38.9}, "ground_state": {"method": "r²SCAN", "program": "dft", "energy_above_hull_meV_per_atom": 81, "magnetic_order": "none"}, "notes_on_the_results": {"notes": ["The plasma frequency is 7.56 eV along a, 6.16 along b and 3.23 along c, with a root mean square of 5.93. On their own k-mesh, these sums have 0.26 states per eV and atom at the Fermi level.", "The resistivity times λ is 11.0 × 10⁻¹⁶ Ω m² along a, 14.8 along b and 38.9 along c, with a harmonic mean of 16.3."]}, "run_times": {"this_property": ["r²SCAN single point with band energies (7 atoms, 336 k-points, bands at 93 k-points): 12 s on 4 vCPUs (Intel Xeon).", "r²SCAN single point with band energies, 4 runs (7 atoms, 336 k-points): from 6 s (bands at 229 k-points) to 12 s (bands at 320 k-points) on 16 vCPUs, summing to 33 s.", "BoltzTraP2, band interpolation and Boltzmann transport, 3 runs (7 atoms, 6 bands): from 25 s (229 irreducible k-points) to 30 s (93 irreducible k-points) on 4 vCPUs (Intel Xeon), summing to 80 s.", "Together these used 15 vCPU-minutes."]}}